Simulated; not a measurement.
{"formula": "BiB3O6", "space_group": "P2_1/c", "property": "elastic stiffness", "method": {"name": "r²SCAN, from the stresses under strains of about 1% with the atoms relaxed, at 0 K", "program": "dft", "known_error": "In our tests of r²SCAN on semiconductors and insulators without moments, the bulk modulus was typically 6% from the measured one (167 crystals), and the shear modulus 4%, mostly too high (57)."}, "notes": ["The constants are the independent ones, in Voigt's notation, with x along a and y in the plane of a and b.", "The first three moduli are a polycrystal's, as Hill's means of Reuss's and Voigt's bounds, and they give the sound speeds and the Debye temperature. The hydrostatic bulk modulus is a single crystal's, in the limit of zero pressure. The minimum conductivity is Cahill's estimate of what vibrations alone would carry in the same solid fully disordered, at high temperature, and isn't the crystal's.", "An elastically stable crystal can still have unstable vibrations.", "The values leave out spin–orbit coupling.", "The remaining notes are on the crystal's structure and ground state.", "With spin–orbit coupling a gap in r²SCAN is usually too narrow, so it needn't be nearer the real one than the gap without."], "values": {"bulk_modulus_GPa": 145, "shear_modulus_GPa": 112, "young_modulus_GPa": 267, "poisson_ratio": 0.19, "elastically_stable": true, "elastic_constants_GPa": {"C11": 336, "C12": 50.0, "C13": 59.1, "C22": 362, "C23": 65.1, "C33": 269, "C44": 90.3, "C55": 120, "C66": 96.6, "C15": -5.6, "C25": 0.3, "C35": -27.4, "C46": 3.6}, "density_g_per_cm3": 6.17, "hydrostatic_bulk_modulus_GPa": 143, "bulk_modulus_bounds_GPa": [143, 146], "shear_modulus_bounds_GPa": [109, 114], "universal_anisotropy_index": 0.24, "bulk_over_shear_modulus": 1.29, "young_moduli_along_x_y_z_GPa": [320, 342, 243], "linear_compressibilities_along_x_y_z_per_TPa": [2.2, 1.95, 2.85], "longitudinal_sound_speed_km_per_s": 6.9, "transverse_sound_speed_km_per_s": 4.26, "mean_sound_speed_km_per_s": 4.7, "debye_temperature_K": 670, "minimum_lattice_thermal_conductivity_W_per_m_K": 2.0}, "measured": ["Measured on Bi(BO2)3 (C2): bulk modulus 38 GPa (high-pressure powder XRD).", "Measured on BiB3O6 (C2): density 4.8969 g/cm³ (single crystal).", "Measured on BiB3O6 (C2): density 5.01 g/cm³.", "Measured on BiB3O6 (α, C2): density 5.033 g/cm³ (single crystal)."], "structure": {"cell": {"a": 4.263, "b": 11.713, "c": 7.278, "beta": 91.02}, "sites": [["Bi", "4e", 0.1609, 0.1149, 0.3695], ["B", "4e", 0.2, 0.0926, 0.8687], ["B", "4e", 0.3105, 0.6253, 0.4348], ["B", "4e", 0.319, 0.6614, 0.7941], ["O", "4e", 0.1481, 0.6266, 0.6173], ["O", "4e", 0.1929, 0.5296, 0.3215], ["O", "4e", 0.2117, 0.7223, 0.3246], ["O", "4e", 0.2288, 0.5795, 0.9389], ["O", "4e", 0.3441, 0.1581, 0.7258], ["O", "4e", 0.3559, 0.1162, 0.0411]], "relaxed_in": "r²SCAN", "starting_structure": "a calculated one from the Materials Project"}, "ground_state": {"method": "r²SCAN", "program": "dft", "energy_above_hull_meV_per_atom": 0, "magnetic_order": "none"}, "notes_on_the_results": {"notes": ["The remaining notes are on the crystal's structure and ground state.", "Without spin–orbit coupling, a wide gap in r²SCAN of an oxide of Bi is typically within about 10% of the measured edge of absorption."]}, "run_times": {"this_property": ["r²SCAN relaxation in a fixed cell for the elastic constants, 9 runs (40 atoms, 56 k-points): from 17 s (3 steps) to 42 s (6 steps) on 16 vCPUs (AMD EPYC), summing to 4.8 min."]}}